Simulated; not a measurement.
{"formula": "Ag2SnF7", "space_group": "C2/c", "property": "magnetic ground state among collinear orders", "method": {"name": "r²SCAN", "program": "dft", "known_error": "On insulators without a U in our tests, it told rightly whether a magnet has a net moment or is an antiferromagnet in 124 of 135, missed measured ordered moments by 0.4 μB on average, and gave an order to 9 of 22 that really have none. Its competing phases and elements may have used one too. Put on one zero, their energies agreed within 0.13 meV per atom in nine of ten, but about one magnetic run in fifty ended in another state."}, "notes": ["The moments are spins alone, and a site's is that within a sphere whose radius is about 0.4 of its atom's shortest bond.", "A label such as F1 counts that element's sites, in the structure's order.", "The values with spin–orbit coupling rest on a further run, with no atom moved and the spins started along c. All the others leave it out."], "caution": "Some of these results are doubtful; see the notes after them.", "values": {"magnetic_order": "ferromagnetic", "kind_of_order_is_decided_in_this_method": false, "net_moment_μB_per_formula_unit": 1.0, "magnetisation_T": 0.086, "site_moments_μB": {"Ag": 0.33, "F1": 0.13, "F4": 0.04}, "with_spin_orbit": {"sizes_of_spin_moments_μB": {"Ag": 0.33}, "net_spin_moment_μB_per_formula_unit": 0.99}, "without_it_on_the_same_k_points": {"sizes_of_spin_moments_μB": {"Ag": 0.33}, "net_spin_moment_μB_per_formula_unit": 1.0}, "list_of_orders": [{"order": "parallel spins", "energy_meV_per_magnetic_atom": 0}, {"order": "spins opposed in none of the Ag–Ag pairs at 3.73 Å, all at 3.80 Å and none at 4.18 Å", "energy_meV_per_magnetic_atom": 0.2}, {"order": "spins opposed in 1/4 of the Ag–Ag pairs at 3.73 Å, none at 3.80 Å and none at 4.18 Å", "energy_meV_per_magnetic_atom": 0.4}, {"order": "spins opposed in half of the Ag–Ag pairs at 3.73 Å, none at 3.80 Å and none at 4.18 Å", "energy_meV_per_magnetic_atom": 0.7}, {"order": "spins opposed in all of the Ag–Ag pairs at 3.73 Å, none at 3.80 Å and all at 4.18 Å", "energy_meV_per_magnetic_atom": 74}]}, "structure": {"cell": {"a": 11.772, "b": 6.48, "c": 8.548, "beta": 124.18}, "sites": [["Ag", "8f", 0.1929, 0.0708, 0.2923], ["Sn", "4e", 0, 0.6336, 0.25], ["F", "4e", 0, 0.9729, 0.25], ["F", "8f", 0.1423, 0.2989, 0.0184], ["F", "8f", 0.1311, 0.3923, 0.3306], ["F", "8f", 0.1192, 0.2778, 0.6569]], "relaxed_in": "r²SCAN", "starting_structure": "a calculated one from the Alexandria database"}, "ground_state": {"method": "r²SCAN", "program": "dft", "energy_above_hull_meV_per_atom": 28}, "notes_on_the_results": {"notes": ["By their coarse meshes of k-points, the list's energies can be several meV off.", "The magnetic order is undecided, since the lowest states are too close to rank with confidence. One of them has opposed spins and no net moment, and the values are for another. The pairs that F bridges at over 140° are Ag–F–Ag at 4.18 Å (146°).", "This is the lowest state found from 20 collinear starts. The list's distances and energies, per Ag, are from rougher runs with fewer k-points, on the structure relaxed from parallel spins. With the full k-points, and relaxed only where that promised a gain, the best other state lies 0.2 meV per Ag higher. The gap depends on the order: in r²SCAN and on the same k-points, another state, with opposed spins and no net moment, has a gap that is 0.06 eV wider. In the rougher runs, an opposed order at +1.6 meV per Ag has a gap in r²SCAN that is 0.13 eV wider than parallel spins'. The list leaves out further states, from +0.9 up. In the list, the state at +74 is a metal.", "Without a U, the gap in r²SCAN of a compound with moments on an open d shell can be several times too narrow."]}}